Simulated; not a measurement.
{"formula": "TlAlBr4", "space_group": "P2/c", "property": "electronic permittivity and Born charges", "method": {"name": "HSE06 perturbation theory, with the ions held, on the structure from r²SCAN+rVV10", "program": "dft", "known_error": "In our tests of HSE06 on 19 crystals without moments, the electronic permittivity was typically 2% from the measured one, and at worst 35% too low."}, "notes": ["The indices and the reflectance, at normal incidence, hold well below the gap and above the vibrations, and the polarisability is by Clausius and Mossotti's relation. A single permittivity is a mean over directions, and the single index and the reflectance follow from the mean electronic permittivity. The principal indices are listed lowest first, and the birefringence is their spread.", "Tensors have x along a and y in the plane of a and b, and a Born tensor is that of the atom at its site's listed position, with a row for each direction of the field. An element's sites are numbered in the structure's order.", "The structure's stability wasn't tested in HSE06.", "The values leave out spin–orbit coupling.", "The remaining notes are on the crystal's structure and ground state.", "Without spin–orbit coupling, the gap in r²SCAN+rVV10 of a halide of Tl or Pb is typically about 10% too narrow.", "With spin–orbit coupling a gap in r²SCAN+rVV10 is usually too narrow, so it needn't be nearer the real one than the gap without."], "caution": "Some of these results are doubtful; see the notes after them.", "structure": {"cell": {"a": 8.583, "b": 7.377, "c": 13.104, "beta": 106.31}, "sites": [["Tl", "2e", 0, 0.1061, 0.25], ["Tl", "2f", 0.5, 0.6372, 0.25], ["Al", "4g", 0.2885, 0.2162, 0.0468], ["Br", "4g", 0.1545, 0.4264, 0.123], ["Br", "4g", 0.2019, 0.2554, 0.864], ["Br", "4g", 0.2168, 0.0704, 0.5892], ["Br", "4g", 0.436, 0.2654, 0.3933]], "relaxed_in": "r²SCAN+rVV10", "starting_structure": "a calculated one from the Materials Project"}, "values": {"electronic_permittivity": 3.32, "refractive_index": 1.82, "principal_refractive_indices": [1.806, 1.823, 1.838], "birefringence": 0.032, "reflectance_below_the_gap": 0.085, "electronic_polarisability_Å3_per_formula_unit": 20.7, "electronic_permittivity_tensor": [[3.35, 0, -0.05], [0, 3.32, 0], [-0.05, 0, 3.28]], "born_charges_e": [{"site": "Tl1", "mean": 1.81, "tensor": [[1.99, 0, -0.38], [0, 1.84, 0], [-0.25, 0, 1.6]]}, {"site": "Tl2", "mean": 1.83, "tensor": [[2.0, 0, 0.08], [0, 1.94, 0], [-0.04, 0, 1.56]]}, {"site": "Al", "mean": 2.43, "tensor": [[2.27, 0.16, -0.06], [0.18, 2.29, 0.13], [-0.07, -0.03, 2.72]]}, {"site": "Br1", "mean": -1.07, "tensor": [[-1.15, -0.07, 0.22], [-0.05, -1.2, -0.24], [0.27, -0.28, -0.86]]}, {"site": "Br2", "mean": -1.12, "tensor": [[-0.82, -0.27, 0.06], [-0.28, -0.77, -0.04], [0.05, -0.03, -1.77]]}, {"site": "Br3", "mean": -1.07, "tensor": [[-0.9, 0.1, 0.21], [0.08, -1.44, -0.29], [0.19, -0.32, -0.88]]}, {"site": "Br4", "mean": -0.98, "tensor": [[-1.39, 0.05, -0.28], [0.08, -0.77, 0.23], [-0.29, 0.23, -0.79]]}]}, "ground_state": {"method": "r²SCAN+rVV10", "program": "dft", "energy_above_hull_meV_per_atom": 0, "magnetic_order": "none"}, "notes_on_the_results": {"notes": ["Those differ slightly, which adds to the error of any difference between the runs, and can by itself fail a check.", "The field's k-mesh was a little too coarse. So HSE06's response is corrected by two thirds of the change that r²SCAN shows from that mesh to a converged one, since HSE06's electronic permittivity changed by about that share in our tests. Uncorrected, the mean electronic permittivity is 3.28."]}, "run_times": {"this_property": ["HSE06 single point (24 atoms, 4 k-points): 20 s on 16 vCPUs (AMD EPYC).", "HSE06 DFPT permittivity and Born charges with their ground state (24 atoms, 4 k-points): 14 min on 32 vCPUs (AMD EPYC).", "r²SCAN DFPT permittivity and Born charges with their ground state (24 atoms, 4 k-points): 64 s on 16 vCPUs (AMD EPYC).", "r²SCAN DFPT permittivity and Born charges with their ground state (24 atoms, 12 k-points, further k-points of its own for the field's response): 25 s on 16 vCPUs (AMD EPYC).", "Together these used 8.0 vCPU-hours."]}}